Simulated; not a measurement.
{"formula": "NaLiBaGeS4", "space_group": "I-4", "property": "refractive index and optical absorption", "method": {"name": "r²SCAN by independent particles, moved to HSE06's gap, without excitons, local fields, phonons or spin–orbit coupling", "program": "dft", "known_error": "In our tests on 54 crystals with direct gaps over 1.2 eV, it missed the refractive index measured below the gap by 3% on average, while Abbe numbers were about a quarter too high, and absorption near the edge was often only half the measured."}, "notes": ["The onsets share the error of HSE06's gap. In our tests on 150 semiconductors to which it gave 1 to 4 eV, HSE06 missed the measured gap by 0.3 eV on average, and was up to about 1 eV too narrow in ionic ones.", "Coordinates of k are in the reciprocal axes of the conventional cell.", "The remaining notes are on the crystal's structure and ground state.", "The gap in r²SCAN is typically 20 to 30% too narrow, by our tests."], "values": {"refractive_index_at_long_wavelengths": 2.1, "electronic_permittivity": 4.43, "refractive_index_at_589_nm": 2.18, "refractive_index_at_589_nm_by_polarisation": {"across c": 2.18, "along c": 2.17}, "birefringence_at_long_wavelengths": 0.007, "birefringence_at_589_nm": 0.008, "abbe_number": 20, "onset_of_direct_absorption_at_1_per_μm_eV": 4.23, "onset_above_band_gap_eV": 0.69, "onset_of_direct_absorption_at_10_per_μm_eV": 4.61, "direct_absorption_at_589_nm_per_μm": 0, "efficiency_of_an_ideal_solar_cell_0.5_μm_thick_by_direct_absorption_percent": 0.1}, "structure": {"cell": {"a": 6.873, "c": 8.029}, "sites": [["Na", "2a", 0, 0, 0], ["Li", "2b", 0, 0, 0.5], ["Ba", "2c", 0, 0.5, 0.25], ["Ge", "2d", 0, 0.5, 0.75], ["S", "8g", 0.1716, 0.2953, 0.5939]], "relaxed_in": "r²SCAN", "starting_structure": "a calculated one from the Open Quantum Materials Database"}, "ground_state": {"method": "r²SCAN", "program": "dft", "energy_above_hull_meV_per_atom": 0, "magnetic_order": "none"}, "notes_on_the_results": {"notes": ["Every transition is moved up by 0.69 eV, which makes the least direct gap 3.54 eV, as in HSE06. That is also its band gap.", "The transition across r²SCAN's least direct gap, at the zone-boundary point k = (0, 0, 1), is forbidden or nearly so: its Kane energy 2|p|²/m is under 0.01 eV. The first transition at that point whose mean Kane energy is 1 eV or more lies 2.23 eV higher.", "Direct absorption that is under 1 per μm, but can still matter in a thick piece, begins at the least direct gap of 3.54 eV.", "Some polarisation reaches 1 per μm at 4.16 eV, and at 4.42 eV all of them do, a spread of 0.26 eV. By axis, it is first reached at 4.16 eV across c and 4.42 eV along c.", "Up to 11 eV, the mean ε₂, smoothed by 0.1 eV, has peaks of 4.5 at 5.0 eV and 9.8 at 7.1 eV."]}, "run_times": {"this_property": ["HSE06 single point (8 atoms, 4×4×4 k-mesh): 6 s on 16 vCPUs (AMD EPYC).", "r²SCAN single point with independent-particle optics (8 atoms, 96 k-points, 48-point k-mesh for the optics, 71 bands, k·p interpolation between the k-points): 14 s on 4 vCPUs (AMD EPYC).", "r²SCAN single point with independent-particle optics (8 atoms, 96 k-points, 1 k-point for the optics, 22 empty bands): 7 s on 4 vCPUs (AMD EPYC).", "Together these used 3.0 vCPU-minutes."]}}